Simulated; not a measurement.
{"formula": "Sr2In7Ge", "space_group": "P-4m2", "property": "relaxed structure and formation energy", "method": {"name": "r²SCAN", "program": "dft", "known_error": "On alloys and other crystals with few anions or none in our tests, it missed measured formation enthalpies by 0.05 eV per atom and volumes by 1.5% on average. Its competing phases and elements may have used any of our builds. Put on one zero, their energies agreed within 0.13 meV per atom in nine of ten, but about one magnetic run in fifty ended in another state."}, "notes": ["A learned potential took the relaxation's first steps, and DFT finished it. No distortion of lower symmetry was looked for, except any that an order of spins or orbitals brings, so the crystal may be unstable against one.", "The hull is built from a list of measured and predicted phases of these elements, in the same method. Most of those were relaxed by a learned potential and then loosely by DFT, which in a few left the potential's cell as it was.", "The states at the Fermi level are averaged over about 0.1 eV.", "A label such as In1 counts that element's sites, in the structure's order.", "The formation energy is relative to fcc Sr (ferromagnetic in r²SCAN, unlike the real metal; the moments lower that metal by about 8 meV per Sr atom), tetragonal In and diamond Ge.", "Our list of phases has no other structure of this formula, so none was compared."], "values": {"formation_energy_eV_per_atom": -0.36, "energy_above_hull_meV_per_atom": 48, "cohesive_energy_eV_per_atom": 2.79, "band_gap_eV": 0.0, "states_at_fermi_level_per_eV_per_atom": 0.21, "unenhanced_sommerfeld_coefficient_mJ_per_K2_per_mol_of_atoms": 0.48, "density_g_per_cm3": 6.09, "volume_Å3_per_atom": 28.66, "magnetic_order": "none", "dimensions_of_bonding": 3, "is_polar": false, "nearest_neighbours_Å": {"In–In": 2.79, "In–Ge": 2.87, "Sr–In": 3.74}, "neighbours": {"Sr": "14 In (6 at 3.74, 4 at 3.78 and 4 at 3.93 Å) and 2 Ge at 3.74 Å", "In1 and In2": "8 In (4 at 2.95 and 4 at 3.50 Å) and 4 Sr at 3.93 Å [distorted cuboctahedron]", "In3": "4 In at 2.87 Å, 4 Ge at 3.50 Å and 4 Sr at 3.74 Å", "In4": "3 In (1 at 2.79 and 2 at 2.87 Å), 2 Ge at 2.87 Å and 4 Sr at 3.74 Å", "In5": "5 In (1 at 2.79 and 4 at 2.95 Å) and 4 Sr at 3.78 Å", "Ge": "8 In (4 at 2.87 and 4 at 3.50 Å) and 4 Sr at 3.74 Å [distorted cuboctahedron]"}, "lowest_mixture_of_other_formulas": [{"formula": "SrIn4", "space_group": "I4/mmm", "share_of_atoms": 0.75, "formation_energy_eV_per_atom": -0.407, "structure_is_from": "the Materials Project"}, {"formula": "SrIn2Ge2", "space_group": "P-3m1", "share_of_atoms": 0.25, "formation_energy_eV_per_atom": -0.412, "structure_is_by_analogy": true}], "energy_above_that_mixture_meV_per_atom": 48}, "structure": {"cell": {"a": 4.944, "c": 11.727}, "sites": [["Sr", "2g", 0, 0.5, 0.261], ["In", "1a", 0, 0, 0], ["In", "1b", 0.5, 0.5, 0], ["In", "1c", 0.5, 0.5, 0.5], ["In", "2g", 0, 0.5, 0.6244], ["In", "2g", 0, 0.5, 0.8624], ["Ge", "1d", 0, 0, 0.5]], "relaxed_in": "r²SCAN", "before_relaxation": {"source": "a guess, made by putting other elements into a known structure and scaling its cell", "space_group": "P-4m2", "cell": {"a": 4.983, "c": 11.386}, "sites": [["Sr", "2g", 0, 0.5, 0.2596], ["In", "1a", 0, 0, 0], ["In", "1b", 0.5, 0.5, 0], ["In", "1c", 0.5, 0.5, 0.5], ["In", "2g", 0, 0.5, 0.62], ["In", "2g", 0, 0.5, 0.8653], ["Ge", "1d", 0, 0, 0.5]]}}, "notes_on_the_results": {"notes": ["No moments survive from a start with parallel spins."]}, "run_times": {"relaxation_and_ground_state": ["The learned potential PET-MAD, first guess at the structure, which DFT may not use (10 atoms): 9 s on 4 vCPUs (AMD EPYC).", "r²SCAN single point, 4 runs (10 atoms): from 9 s (100 k-points, light settings) to 21 s (294 k-points) on 4 vCPUs (AMD EPYC), summing to 67 s.", "r²SCAN relaxation (10 atoms, 128 k-points, 5 steps): 12 s on 16 vCPUs (AMD EPYC).", "r²SCAN single point with band energies (10 atoms, 192 k-points, bands at 102 k-points): 17 s on 16 vCPUs (AMD EPYC).", "Together these used 13 vCPU-minutes."]}}